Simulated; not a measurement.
{"formula": "Na2MgSiO4", "space_group": "Pc", "property": "orbital make-up of the electronic states", "method": {"name": "r²SCAN, with Löwdin's projections of the states", "program": "our DFT code", "known_error": "In our tests on 61 crystals, our DFT code and VASP agreed within 0.05 eV on a centre and 1 point on a share nine times in ten, but another choice of orbitals often changes a share by 10 to 60% of itself, and typically moves a centre by 0.1 eV, or by 0.3 for an early metal's d and 0.7 for a metal's p."}, "notes": ["Our DFT code projects the states on free atoms' orbitals, made orthogonal by Löwdin's method, and our own script averages over energy, so counts and shares are approximate.", "A shell's centre is the mean energy of the middle 80% of its filled states, over all its element's atoms, and its marks are the means around their 10% and 90% points. Its count includes its share of the bonds, so a formally empty shell has one too.", "What a shell has below the lowest energy that is counted, as in the 2s bands of N, O and F, is left out, so its count can be short.", "Energies are from the valence-band top, and states are counted down to −12 eV. A shell may have gaps between its marks, so its centre is a mean and needn't be a level. Weight in a distant band can pull a mark far out, and the centre too.", "The shares of the highest filled and the lowest empty state are means over any states that are degenerate with them. Those within 0.3 eV can differ, since a flatter band nearby can outweigh that state.", "The remaining notes are on the crystal's structure and ground state.", "The gap in r²SCAN is typically 20 to 30% too narrow, by our tests."], "caution": "Some of these results are doubtful; see the notes after them.", "values": {"filled_shells": {"Si 3p": {"electrons_per_atom": 0.9, "centre_eV": -3.31, "lower_mark_eV": -3.8, "upper_mark_eV": -1.9}, "O 2p": {"electrons_per_atom": 5.3, "centre_eV": -1.77, "lower_mark_eV": -4.1, "upper_mark_eV": -0.3}}, "shares_within_0.3_eV_of_the_valence_band_top_percent": {"O 2p": 98, "the rest": 2}, "shares_within_0.3_eV_of_the_conduction_band_bottom_percent": {"O 2p": 2, "the rest": 98}, "shares_of_the_highest_filled_state_percent": {"O 2p": 99, "the rest": 1}, "shares_of_the_lowest_empty_state_percent": {"the rest": 100}}, "structure": {"cell": {"a": 5.246, "b": 5.491, "c": 8.725, "beta": 126.8}, "sites": [["Na", "2a", 0, 0.1702, 0], ["Na", "2a", 0.2516, 0.3161, 0.7553], ["Mg", "2a", 0.735, 0.3147, 0.2494], ["Si", "2a", 0.483, 0.1864, 0.502], ["O", "2a", 0.1458, 0.2122, 0.4729], ["O", "2a", 0.4328, 0.2893, 0.3095], ["O", "2a", 0.5873, 0.1016, 0.0321], ["O", "2a", 0.7544, 0.3436, 0.6928]], "relaxed_in": "r²SCAN", "starting_structure": "a measured one from the Crystallography Open Database"}, "ground_state": {"method": "r²SCAN", "program": "our DFT code", "energy_above_hull_meV_per_atom": 0, "magnetic_order": "none"}, "notes_on_the_results": {"notes": ["The rest of the states lies in shells that aren't named, such as most elements' outer s, or in no orbital, as between the atoms. At the conduction-band bottom it is so large that the named shells are a poor description. Most metals' empty p shells aren't projected on, so their neighbours' counts and shares take in part of that weight."]}, "run_times": {"this_property": ["Our DFT code, r²SCAN single point with density of states (16 atoms, 100 k-points, 880-point k-mesh for the density of states): 35 s on 16 vCPUs (AMD EPYC)."]}}